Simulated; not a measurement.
{"formula": "MgNiBi", "space_group": "F-43m", "property": "Bader charges", "method": {"name": "r²SCAN, with Bader's analysis of the density", "program": "our DFT code", "known_error": "In our tests on over 100 crystals, our DFT code's and VASP's mean charges of an element differed by 0.01 e in the median, and by about 0.3 e at most, in perchlorates, where our DFT code's match a calculation with all the electrons."}, "notes": ["A Bader charge is not an oxidation state: in a salt it's usually smaller, and in an alloy it also counts how the atoms share the space.", "Our own script averages the atoms' charges, and gives any maximum of the density on a bond between two like atoms of a non-metal or metalloid to those atoms.", "Electrons between the atoms, as in an electride, count as an atom's unless the density has a maximum there.", "The values leave out spin–orbit coupling."], "values": {"mean_charges_e": {"Mg": 1.57, "Ni": -0.94, "Bi": -0.63}, "mean_basin_volumes_Å3": {"Mg": 6.5, "Ni": 20.1, "Bi": 33.0}}, "structure": {"cell": {"a": 6.2}, "sites": [["Mg", "4a", 0, 0, 0], ["Ni", "4c", 0.25, 0.25, 0.25], ["Bi", "4b", 0.5, 0.5, 0.5]], "relaxed_in": "r²SCAN", "starting_structure": "a calculated one from the Materials Project"}, "ground_state": {"method": "r²SCAN", "program": "our DFT code", "energy_above_hull_meV_per_atom": 0, "magnetic_order": "none"}, "run_times": {"this_property": ["Our DFT code, r²SCAN single point with Bader charges (3 atoms, 15×15×15 k-mesh): 14 s on 4 vCPUs (Intel Xeon)."]}}